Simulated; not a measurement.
{"reaction": "Ga(NEtMe)3 + H2S → Ga(NEtMe)2(SH) + HNEtMe", "what": "Exchange of NEtMe in tris(ethylmethylamido)gallium with H2S, in the gas", "ligands": {"NEtMe": "ethylmethylamido", "SH": "sulfanyl"}, "about": "Each species is calculated as one uncharged molecule in vacuum, in its lowest form found, whatever its form in a real solid, liquid or vapour. Molecules are chosen to fill series, and some have never been made.", "series": ["Exchange of NEtMe in M(NEtMe)3 with H2S, in the gas", "Exchange of X in GaX3 with H2S, in the gas", "Exchange of NEtMe in Ga(NEtMe)3 with a co-reactant, in the gas"], "method": {"program": "The DFT code, in Gaussian basis sets, with all electrons and scalar relativity (X2C).", "structures": "Shapes, conformers and spins were searched with the learned potential OrbMol-v2. The lowest few of each spin were then relaxed in PBE0-D3(BJ), which also gave the harmonic vibrations. That used x2c-TZVPPall on C and H, and the energies' basis on other atoms.", "energies": "Single points on those structures, each with a search for lower electronic states, in x2c-TZVPPall (quadruple zeta from K on) with added diffuse functions, and with no counterpoise correction. Open shells are unrestricted, and so is a singlet where that lowers it. Each species has the spin that is lowest in ωB97M-V, which is the main method. ωB97M(2) is a double hybrid.", "CCSD(T)": "On restricted Hartree–Fock orbitals, in x2c-TZVPPall, plus MP2's change on going to x2c-QZVPPall with added diffuse functions. Hf to Hg instead have cc-pwCVTZ-PP and cc-pwCVQZ-PP, with core potentials. The valence is correlated, with any shells just under it, and the rest is frozen. It isn't extrapolated to a complete basis.", "thermal_terms": "An ideal gas at 1 bar, of rigid rotors with PBE0-D3(BJ)'s unscaled harmonic vibrations. The entropy of modes under about 100 cm⁻¹ is damped by Grimme's formula. Only one conformer counts, so entropies and free energies of floppy molecules are rough. All the methods share these terms, and the spin–orbit shift.", "charges_and_bond_orders": "Intrinsic charges and spin populations come from the DFT code's own form of intrinsic atomic orbitals, and bond orders are Wiberg–Mayer indices in similar orbitals.", "spin_orbit_coupling": "Only degenerate radicals' first-order lowering is counted, from their PBE0 orbitals, or for a free atom from the DFT code's built-in PBE atom."}, "check_against_measurements": "This reaction counts as unchecked, as the check had too few cases like it. On 30 measured exchange enthalpies (nearly all the mean, per ligand, of replacing all of a centre's halides, methyls or hydrides with HF or water), ωB97M-V is off by a mean of 5 kJ/mol (11%), and passes the marks that were set beforehand.", "check_of_the_search": "Of 139 random reactions that were searched again, with 2.5 times the effort and other random starts, 0 of 263 species and 2 of 32 saddles came out over 4 kJ/mol lower. The largest fall in a barrier was 41 kJ/mol (13%). The reaction enthalpies moved by a mean of 0.1 kJ/mol (0.04%). That leaves out 1 whose repeat hadn't ended.", "products_less_reactants": {"enthalpy_at_298_K_kJ_per_mol": {"ωB97M-V": -59.6, "PBE0-D3(BJ)": -66.6, "r²SCAN-D4": -63.7, "ωB97M(2)": -60.7, "CCSD(T)": -58.1}, "agreement": "The 5 values agree on its sign. They span 9 kJ/mol, or 14% of ωB97M-V's.", "its_parts_kJ_per_mol": {"ωB97M-V electronic energy": -70.2, "spin–orbit shift": 0.0, "PBE0-D3(BJ) zero-point energy": 13.4, "heating to 298 K": -2.8}, "PBE0-D3(BJ)_entropy_at_298_K_J_per_mol_K": 36, "ωB97M-V_Gibbs_energy_at_1_bar_kJ_per_mol": {"298 K": -70, "500 K": -78, "700 K": -86}, "D3(BJ)_dispersion's_part_of_PBE0's_value_kJ_per_mol": 9.7}, "barrier": {"path": "One step, in the reactant's spin, in which one molecule of the co-reactant binds to the centre, and passes a hydrogen to the leaving ligand's donor atom. No other mechanism was searched, and one may be faster. Any complex of the two reactants isn't calculated here. Where a Lewis acid meets a base such as NH3 or H2O, the barrier from their complex can be higher by 100 kJ/mol or more.", "search": "It's the lowest found in 48 tries with the learned potential OrbMol-v2, refined in PBE0-D3(BJ). Only the potential's own saddle, which lies close by, was followed downhill to both sides.", "check_against_measurements": "This kind of step is unchecked, as the check had no such case. A check on 9 measured activation energies (of β-hydride elimination from alkyls of B, Al and Ga, and of the decay of SiH4, Si2H6 and GeH4) missed its marks, as only 5 gave a saddle in PBE0. With ωB97M-V added for such saddles, 9 of the same cases give one, and ωB97M-V is off by a mean of 10 kJ/mol (6.3%), and most on Si2H6, whose saddle lies under its products. Its changes between like molecules are 83% off, and too few are clear for a verdict.", "notes": ["The saddle lies below the separate reactants, which first bind to each other."], "from_the_separate_reactants_to_the_saddle_without_tunnelling": {"enthalpy_at_298_K_kJ_per_mol": {"ωB97M-V": -5.0, "PBE0-D3(BJ)": -19.0, "r²SCAN-D4": -21.9, "ωB97M(2)": -4.3, "CCSD(T)": -4.7}, "agreement": "The 5 values agree on its sign. They span 18 kJ/mol, or 352% of ωB97M-V's.", "its_parts_kJ_per_mol": {"ωB97M-V electronic energy": -3.9, "spin–orbit shift": 0.0, "PBE0-D3(BJ) zero-point energy": 3.0, "heating to 298 K": -4.2}, "PBE0-D3(BJ)_entropy_at_298_K_J_per_mol_K": -168, "ωB97M-V_Gibbs_energy_at_1_bar_kJ_per_mol": {"298 K": 45, "500 K": 80, "700 K": 115}, "D3(BJ)_dispersion's_part_of_PBE0's_value_kJ_per_mol": -20.8}, "saddle_in_PBE0-D3(BJ)": {"imaginary_wavenumber_cm⁻¹": 285, "breaking": [{"bond": "S–H", "length_Å": 1.463, "order": 0.7}, {"bond": "Ga–N", "length_Å": 1.909, "order": 0.7}], "forming": [{"bond": "N–H", "length_Å": 1.619, "order": 0.21}, {"bond": "Ga–S", "length_Å": 2.796, "order": 0.28}], "moving_hydrogen's_intrinsic_charge_e": 0.17, "centre's_intrinsic_charge_e": 0.87, "atoms_Å": "Ga 0.000 0.000 0.000; C -2.316 -2.509 -0.934; C -1.023 -2.179 -1.662; N -0.635 -0.779 -1.623; C -1.436 0.069 -2.483; H -2.547 -3.573 -1.021; H -3.162 -1.953 -1.341; H -2.228 -2.271 0.129; H -1.107 -2.483 -2.714; H -0.214 -2.775 -1.233; H -0.995 1.069 -2.531; H -2.475 0.189 -2.158; H -1.452 -0.335 -3.502; C 1.303 -3.568 1.266; C 1.711 -2.213 0.703; N 0.878 -1.121 1.138; C 1.095 -0.719 2.505; H 0.280 -3.812 0.971; H 1.966 -4.356 0.902; H 1.347 -3.575 2.356; H 2.762 -2.017 0.975; H 1.694 -2.269 -0.390; H 0.836 -1.513 3.217; H 0.473 0.145 2.745; H 2.145 -0.444 2.693; C -2.995 1.166 0.589; C -1.876 2.163 0.366; N -0.584 1.605 0.680; C 0.426 2.600 0.948; H -2.860 0.268 -0.019; H -3.964 1.595 0.325; H -3.025 0.856 1.635; H -1.933 2.563 -0.662; H -2.041 3.026 1.025; H 0.114 3.251 1.775; H 0.646 3.247 0.084; H 1.366 2.125 1.238; S 1.957 0.631 -1.894; H 0.839 -0.293 -2.082; H 2.749 -0.333 -1.399"}}, "rates": {"method": "Transition-state theory for this one path, with no tunnelling or recrossing, for a free precursor molecule in 100 Pa of the co-reactant. It's capped where the step or its reverse would outrun the collisions of hard spheres 5 Å across. Where the two bind by over about 90 kJ/mol, most of the precursor can be held as their complex, and reacts more slowly than this. It's the forward rate alone, in the high-pressure limit, so a small molecule at a reactor's pressure can be far slower, and a surface far faster. The rates aren't checked against measurements, and an error of 10 kJ/mol changes one 8-fold at 300 °C. The methods share their entropies, whose error can be tenfold too, and isn't in the spread.", "200 °C": {"log10_of_the_rate_per_s": {"ωB97M-V": 1.7, "PBE0-D3(BJ)": 3.2, "r²SCAN-D4": 3.5, "ωB97M(2)": 1.6, "CCSD(T)": 1.6}, "spread_across_methods_in_powers_of_ten": 1.9, "in_ωB97M-V": {"set_by": "the saddle", "ΔH_kJ_per_mol": -5, "log10_of_the_prefactor_of_exp(−ΔH/RT)_per_s": 1.2}}, "300 °C": {"log10_of_the_rate_per_s": {"ωB97M-V": 1.6, "PBE0-D3(BJ)": 2.9, "r²SCAN-D4": 3.2, "ωB97M(2)": 1.6, "CCSD(T)": 1.6}, "spread_across_methods_in_powers_of_ten": 1.6, "in_ωB97M-V": {"set_by": "the saddle", "ΔH_kJ_per_mol": -4, "log10_of_the_prefactor_of_exp(−ΔH/RT)_per_s": 1.3}}, "400 °C": {"log10_of_the_rate_per_s": {"ωB97M-V": 1.6, "PBE0-D3(BJ)": 2.7, "r²SCAN-D4": 2.9, "ωB97M(2)": 1.5, "CCSD(T)": 1.6}, "spread_across_methods_in_powers_of_ten": 1.4, "in_ωB97M-V": {"set_by": "the saddle", "ΔH_kJ_per_mol": -3, "log10_of_the_prefactor_of_exp(−ΔH/RT)_per_s": 1.4}}}, "species": [{"species": "Ga(NEtMe)3", "name": "tris(ethylmethylamido)gallium", "formula": "C9H24GaN3", "spin": "singlet", "starts_relaxed": {"by the learned potential": 60, "by DFT, until clearly higher": 2}, "in_PBE0-D3(BJ)": {"bonds_to_the_centre": [{"ligand": "NEtMe", "count": 2, "distances_Å": {"Ga–N": 1.817}, "bond_order": 0.93, "relaxed_force_constant_N_per_m": 356, "ligand's_intrinsic_charge_e": -0.3}, {"ligand": "NEtMe", "count": 1, "distances_Å": {"Ga–N": 1.83}, "bond_order": 0.9, "relaxed_force_constant_N_per_m": 321, "ligand's_intrinsic_charge_e": -0.31}], "angles_degrees": {"N–Ga–N": [117, 121, 123]}, "centre's_charge_e": {"intrinsic": 0.92, "Bader": 1.67}, "dipole_moment_D": 0.27, "highest_filled_level_eV": -5.69, "orbital_gap_eV": 5.46, "zero_point_energy_kJ_per_mol": 869.7, "entropy_at_298_K_J_per_mol_K": 589, "strongest_harmonic_infrared_bands_[cm⁻¹,km/mol]": [[1033, 135], [1240, 111], [1258, 106], [2959, 296], [2967, 213]], "atoms_Å": "Ga 0.000 0.000 0.000; C -0.240 -2.823 -2.741; C -0.984 -2.213 -1.561; N -0.820 -0.787 -1.418; C -1.457 -0.004 -2.445; H -0.394 -3.903 -2.775; H 0.833 -2.631 -2.663; H -0.585 -2.411 -3.691; H -0.653 -2.699 -0.640; H -2.056 -2.451 -1.660; H -1.366 1.062 -2.227; H -2.530 -0.236 -2.527; H -1.015 -0.165 -3.436; C 1.571 -3.377 1.260; C 1.914 -2.087 0.527; N 1.206 -0.921 0.999; C 1.602 -0.466 2.307; H 0.505 -3.598 1.177; H 2.130 -4.217 0.841; H 1.817 -3.315 2.321; H 2.999 -1.914 0.606; H 1.708 -2.217 -0.538; H 1.397 -1.206 3.091; H 1.058 0.441 2.572; H 2.678 -0.239 2.348; C -2.757 1.543 0.519; C -1.551 2.435 0.304; N -0.301 1.740 0.481; C 0.818 2.622 0.691; H -2.768 0.707 -0.183; H -3.683 2.104 0.379; H -2.753 1.135 1.532; H -1.621 2.918 -0.687; H -1.590 3.258 1.032; H 0.667 3.250 1.580; H 0.991 3.302 -0.158; H 1.738 2.053 0.842"}}, {"species": "H2S", "name": "hydrogen sulfide", "formula": "H2S", "smiles": "S", "spin": "singlet"}, {"species": "Ga(NEtMe)2(SH)", "name": "bis(ethylmethylamido)(sulfanyl)gallium", "formula": "C6H17GaN2S", "spin": "singlet", "starts_relaxed": {"by the learned potential": 56, "by DFT, until clearly higher": 3}, "in_PBE0-D3(BJ)": {"bonds_to_the_centre": [{"ligand": "NEtMe", "count": 2, "distances_Å": {"Ga–N": 1.812}, "bond_order": 0.94, "relaxed_force_constant_N_per_m": 367, "ligand's_intrinsic_charge_e": -0.29}, {"ligand": "SH", "count": 1, "distances_Å": {"Ga–S": 2.202}, "bond_order": 1.03, "relaxed_force_constant_N_per_m": 206, "ligand's_intrinsic_charge_e": -0.23}], "angles_degrees": {"N–Ga–N": [123], "N–Ga–S": [116, 121]}, "centre's_charge_e": {"intrinsic": 0.8, "Bader": 1.54}, "dipole_moment_D": 1.92, "highest_filled_level_eV": -5.97, "orbital_gap_eV": 5.57, "zero_point_energy_kJ_per_mol": 605.1, "entropy_at_298_K_J_per_mol_K": 523, "strongest_harmonic_infrared_bands_[cm⁻¹,km/mol]": [[1033, 139], [1241, 92], [1256, 79], [2978, 293], [3125, 90]], "atoms_Å": "Ga 0.000 0.000 0.000; C 3.639 0.210 1.353; C 2.860 -0.208 0.114; N 1.574 -0.808 0.391; C 1.646 -2.141 0.933; H 3.855 -0.643 1.998; H 3.073 0.937 1.939; H 4.593 0.662 1.072; H 3.468 -0.915 -0.470; H 2.716 0.663 -0.530; H 2.146 -2.171 1.909; H 0.647 -2.553 1.080; H 2.194 -2.819 0.262; C 1.556 3.344 -1.222; C 0.871 2.744 -0.003; N -0.157 1.776 -0.311; C -1.371 2.344 -0.843; H 2.321 4.063 -0.919; H 0.846 3.867 -1.864; H 2.035 2.564 -1.819; H 1.622 2.275 0.638; H 0.431 3.556 0.596; H -2.126 1.571 -0.992; H -1.792 3.094 -0.159; H -1.218 2.833 -1.813; S -1.868 -1.161 -0.106; H -1.239 -2.344 -0.191"}}, {"species": "HNEtMe", "name": "ethylmethylamine", "formula": "C3H9N", "smiles": "CCNC", "spin": "singlet"}], "run_times": ["search over shapes, conformers and spins, with the learned potential OrbMol-v2, 4 runs (3 to 37 atoms): 16 to 714 s each on 4 vCPUs (AMD EPYC).", "PBE0-D3(BJ) relaxations and vibrations, in the DFT code, 2 runs (27 to 37 atoms): 368 to 418 s each on 16 vCPUs (AMD EPYC).", "single points in four functionals, with PBE0's charges and bond orders, in the DFT code, 3 runs (27 to 40 atoms): 147 to 285 s each on 16 vCPUs (AMD EPYC).", "PBE0-D3(BJ) relaxations and vibrations, in the DFT code, 2 runs (3 to 13 atoms): 8 to 25 s each on 4 vCPUs (AMD EPYC).", "single points in four functionals, with PBE0's charges and bond orders, in the DFT code, 2 runs (3 to 13 atoms): 10 to 39 s each on 4 vCPUs (AMD EPYC).", "CCSD(T) in a triple-zeta basis, and MP2 in a quadruple-zeta one, in the DFT code, 3 runs (27 to 40 atoms): 33 to 107 s each on one H200.", "CCSD(T) in a triple-zeta basis, and MP2 in a quadruple-zeta one, in the DFT code (3 atoms): 7 s on 4 vCPUs (AMD EPYC).", "CCSD(T) in a triple-zeta basis, and MP2 in a quadruple-zeta one, in the DFT code (13 atoms): 26 s on 8 vCPUs (AMD EPYC).", "search for the saddle point, with the learned potential OrbMol-v2 (40 atoms): 2,265 s on 4 vCPUs (AMD EPYC).", "PBE0-D3(BJ) saddle search and vibrations, in the DFT code (40 atoms): 385 s on 16 vCPUs (AMD EPYC)."]}